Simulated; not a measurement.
{"formula": "C8H16BaN4O9S2", "space_group": "P-1", "property": "spin–orbit splittings at the band edges", "method": {"name": "r²SCAN with spin–orbit coupling", "program": "dft", "known_error": "In our tests on 11 semiconductors with no atom heavier than tellurium, r²SCAN's split-off energies were typically 5% under the measured ones (in Carrier and Wei, arXiv:cond-mat/0403409), while its gaps are usually too narrow, and its spin splittings have had only one test against measurement (Sakano et al., arXiv:1205.3005)."}, "notes": ["The bands, and so the gap, were made self-consistent with spin–orbit coupling, with no atom moved.", "The crystal has an inversion, which with time reversal keeps every level twofold, so no band's spins are split.", "Coordinates of k are in the reciprocal axes of the conventional cell.", "The remaining notes are on the crystal's structure and ground state.", "The gap in r²SCAN+rVV10 is typically 20 to 30% too narrow, by our tests."], "caution": "The crystal's structure or ground state is in some doubt; see the notes after the results.", "values": {"r²SCAN_gap_without_the_coupling_eV": 3.21, "r²SCAN_gap_with_the_coupling_eV": 3.21, "valence_top_at": "zone-boundary point k = (0, 0, 0.5)", "conduction_bottom_at": "Γ", "valence_spin_splitting_meV": 0, "valence_spin_splitting_coefficient_α_eV_Å": 0, "conduction_spin_splitting_meV": 0, "conduction_spin_splitting_coefficient_α_eV_Å": 0}, "structure": {"cell": {"a": 8.973, "b": 9.438, "c": 10.09, "alpha": 102.54, "beta": 98.87, "gamma": 104.69}, "sites": [["Ba", "2i", 0.1981, 0.006, 0.1336], ["C", "2i", 0.1773, 0.7171, 0.3359], ["C", "2i", 0.1994, 0.0485, 0.7829], ["C", "2i", 0.219, 0.6231, 0.5398], ["C", "2i", 0.229, 0.118, 0.5672], ["C", "2i", 0.2915, 0.6579, 0.2868], ["C", "2i", 0.3305, -0.0043, 0.7817], ["C", "2i", 0.3686, 0.5796, 0.3619], ["C", "2i", 0.4118, 0.0032, 0.6751], ["O", "2i", 0.0459, 0.2421, 0.107], ["O", "2i", 0.1384, 0.4627, 0.9617], ["O", "2i", 0.0947, 0.7832, 0.2716], ["O", "2i", 0.1173, 0.0497, 0.8735], ["O", "2i", 0.308, 0.7775, 0.0131], ["O", "2i", 0.3884, 0.3853, 0.8734], ["O", "2i", 0.4302, 0.2554, 0.0979], ["O", "2i", 0.4683, 0.0414, 0.3348], ["O", "2i", 0.471, 0.5179, 0.3238], ["N", "2i", 0.1496, 0.7006, 0.464], ["N", "2i", 0.1577, 0.1134, 0.6756], ["N", "2i", 0.3301, 0.5688, 0.488], ["N", "2i", 0.3544, 0.0641, 0.5704], ["H", "2i", 0.0065, 0.7216, 0.8208], ["H", "2i", 0.0519, 0.4013, 0.8834], ["H", "2i", 0.0901, 0.3302, 0.0734], ["H", "2i", 0.0587, 0.1505, 0.6768], ["H", "2i", 0.0569, 0.7327, 0.4956], ["H", "2i", 0.2332, 0.4485, 0.9304], ["H", "2i", 0.2298, 0.6774, 0.9829], ["H", "2i", 0.3195, 0.6722, 0.1896], ["H", "2i", 0.3088, 0.3039, 0.8027], ["H", "2i", 0.3662, 0.9424, 0.8604], ["H", "2i", 0.391, 0.5177, 0.5484], ["H", "2i", 0.4121, 0.3039, 0.0229], ["H", "2i", 0.4078, 0.0625, 0.4857], ["H", "2i", 0.4544, 0.4325, 0.8153], ["H", "2i", 0.3911, 0.7658, -0.0368], ["H", "2i", 0.4566, 0.3367, 0.1837], ["S", "2i", 0.1708, 0.5944, 0.6876], ["S", "2i", 0.1664, 0.194, 0.4405]], "relaxed_in": "r²SCAN+rVV10", "starting_structure": "a measured one from the Crystallography Open Database"}, "ground_state": {"method": "r²SCAN+rVV10", "program": "dft", "energy_above_hull_meV_per_atom": 99, "magnetic_order": "none"}, "notes_on_the_results": {"notes": ["Without the coupling, neither edge is a threefold level that lies clear of the other bands, so no split-off energy is given.", "The remaining notes are on the crystal's structure and ground state.", "The crystal's relaxation moved far from the starting structure.", "Its volume ends 6% smaller than in the measured structure from which it began. The calculation leaves out thermal and zero-point expansion."]}, "run_times": {"this_property": ["r²SCAN single point, 2 runs (80 atoms): 13 s (18 k-points) and 26 s (60 k-points) on 16 vCPUs (AMD EPYC).", "r²SCAN single point with band energies, 2 runs (80 atoms, 18 k-points): 19 s (bands at 15 k-points) and 54 s (bands at 69 k-points) on 16 vCPUs (AMD EPYC).", "r²SCAN+SOC single point with band energies (80 atoms, 18 k-points, with a search for the band edges over many further k-points): 55 s on 16 vCPUs (AMD EPYC).", "Together these used 45 vCPU-minutes."]}}